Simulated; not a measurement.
{"formula": "Pb6B10O21", "space_group": "P-1", "property": "point defect", "of": {"defect": "Be on B's site", "site": ["B", "2i", 0.4444, 0.5672, 0.796]}, "method": {"name": "r²SCAN supercell at one k-point, searched from several starting structures in PBEsol, corrected for its size, and set against HSE06's band edges", "program": "VASP 6.6.1, with our DFT code for the band edges and the permittivity, and pydefect 0.10.1 for the correction", "known_error": "Twenty-four acceptors' levels were 0.26 eV from measured ones on average, and mostly too deep, and localised holes were up to 0.8 eV too deep; formation energies were 0.5 eV off for Schottky and Frenkel pairs, nearly all in halides, and a like calculation of neutral oxygen vacancies was 0.8 eV off."}, "notes": ["Only the nearest neighbours are listed, so longer bonds may be left out. In such a compound of Pb, HSE06's gap may be too wide as well as too narrow, and the levels' depths err with it. The edges' error also passes into the formation energies of charged states, and of those with a shallow or localised carrier.", "The remaining notes are on the crystal's structure and ground state.", "The gap in r²SCAN is typically 20 to 30% too narrow, by our tests.", "With spin–orbit coupling a gap in r²SCAN is usually too narrow, so it needn't be nearer the real one than the gap without."], "caution": "Some of these results are doubtful; see the notes after them.", "values": {"host_band_gap_eV": 4.36, "stable_charges": [0, -1], "further_charges_may_be_stable": true, "transition_levels": [{"charges": "0/-1", "above_valence_band_eV": 0.94, "below_conduction_band_eV": 3.42, "kind": "hole localised at the defect"}], "formation_energy_with_fermi_level_at_valence_band_top_eV": {"+1": 2.06, "0": 1.28, "-1": 2.22}, "formation_energy_with_fermi_level_in_mid_gap_eV": 0.04, "growth_for_these_energies": {"favours_the_defect": "most", "chemical_potentials_from_elements_at_0_K_eV": {"Be": -4.99, "B": -4.96}, "in_equilibrium_with": ["O₂ gas at 1000 K and 1 bar", "solid Pb₂B₂O₅ from the Materials Project", "solid PbB₄O₇ from the Materials Project", "solid PbBeB₂O₅ (structure by analogy)"]}, "unpaired_electrons": {"0": 1, "-1": 0}, "capture_of_a_carrier": {"charge_before": 0, "captures": "electron", "zero_phonon_line_eV": 3.42, "relaxation_energy_eV": 1.32, "mean_phonon_energy_meV": 85, "huang_rhys_factor": null, "classical_barrier_to_nonradiative_capture_eV": 0.84, "emission_peak_if_radiative_eV": 2.1, "emission_width_at_300_K_eV": 0.82}}, "structure": {"cell": {"a": 6.848, "b": 7.007, "c": 11.185, "alpha": 82.92, "beta": 78.3, "gamma": 61.16}, "sites": [["Pb", "2i", 0.0344, 0.7608, 0.5898], ["Pb", "2i", 0.241, 0.2638, 0.064], ["Pb", "2i", 0.3438, 0.1433, 0.6986], ["B", "2i", 0.1674, 0.5344, 0.2979], ["B", "2i", 0.2179, 0.869, 0.9451], ["B", "2i", 0.2768, 0.8255, 0.2415], ["B", "2i", 0.4444, 0.5672, 0.796], ["B", "2i", 0.4727, 0.3291, 0.4272], ["O", "1a", 0, 0, 0], ["O", "2i", 0.0312, 0.4816, 0.7112], ["O", "2i", 0.1135, 0.7674, 0.2938], ["O", "2i", 0.2328, 0.0375, 0.2379], ["O", "2i", 0.2455, 0.4286, 0.4179], ["O", "2i", 0.2604, 0.6828, 0.8919], ["O", "2i", 0.3519, 0.4227, 0.2002], ["O", "2i", 0.3717, 0.6641, 0.6739], ["O", "2i", 0.3737, 0.9359, 0.9455], ["O", "2i", 0.4475, 0.7778, 0.471], ["O", "2i", 0.4989, 0.6697, 0.2001]], "relaxed_in": "r²SCAN", "starting_structure": "a measured one from the Crystallography Open Database"}, "ground_state": {"method": "r²SCAN", "program": "our DFT code", "energy_above_hull_meV_per_atom": 1, "magnetic_order": "none"}, "notes_on_the_results": {"notes": ["Charges from +1 to −1 were calculated, in a supercell of 111 atoms whose images lie 11.9 Å apart. There, at one mean-value k-point, away from Γ, VASP relaxed eleven defect structures with PBEsol, and then, with r²SCAN, the best at each charge that the defect held. A relaxation stops, often at its first step in the second functional, once it is predicted to gain under 4 meV more in the first or 8 meV in the second, and that gain is counted. One that runs out of steps may have up to 50 meV left. The size correction (after Kumagai and Oba) uses a static permittivity taken as 10.6 to 19.3 by axis. In our DFT code's perturbation theory with r²SCAN a polar vibration is too near zero in frequency to fix the permittivity, and that vibration is taken as real and very soft. Of three sites it is on the one that is lowest at a charge of −1, by 0.34 and 0.37 eV in PBEsol. Its other charges were started only there, and on another site its levels may differ. Of the five sites that B has, only three were calculated.", "Aligned by the mean electrostatic potential, HSE06's valence-band top lies 0.52 eV below r²SCAN's, and its conduction-band bottom 0.23 eV above r²SCAN's, whose gap is 3.62 eV with the supercell's settings. These values leave out spin–orbit coupling, which narrows the ground state's gap by 0.22 eV. Unless it is said below, a deep level stays put while those edges move, so its depth changes by that edge's shift.", "At the level (0/−1) the hole is localised on a single O (one with 1 B, 1 Be and 1 Pb neighbours). Its energy is taken from the orbital that it empties, in the distorted cell with that orbital filled, since r²SCAN would spread it out, and moves with the valence-band top from r²SCAN to HSE06. It isn't known whether the defect can turn positive, since no starting structure put a second hole into the first one's distortion.", "At a charge of −1, it has 4 O at 1.59 to 1.66 Å, where B had 4 O at 1.44 to 1.51 Å. At a charge of 0 the defect has the localised hole. 73% of its orbital is on one O, with 13% on another O nearby. The first O's bond to B, of 1.41 Å, lengthens by 0.06 Å, its bond to Be, of 1.59 Å, lengthens by 0.08 Å, and its bond to Pb, of 2.28 Å, lengthens by 0.28 Å. The O moves 0.19 Å relative to those neighbours.", "At a charge of +1 it or the atoms near it can rearrange, but the best such structure that was found misses being stable by 0.78 eV where it comes nearest: it has 4 O at 1.55 to 1.70 Å, where B had 4 O at 1.44 to 1.51 Å, and lies 0.3 Å off the site, and one O atom has moved 0.9 Å off its site, and two O have formed a bond of 1.50 Å.", "These energies put the crystal 1 meV per atom above its competing phases of other formulas, which is within the functional's error, so it is taken as level with them, which narrows the chemical potentials' range or fixes them.", "At a charge of 0 the defect can capture an electron from the conduction-band bottom, which frees 3.42 eV. The atoms then move, by 5.0 amu^½ Å in mass-weighted distance, and give 1.32 eV to phonons, so the emission peaks at 2.10 eV. Of that relaxation, 0.35 eV is the correction for the cell's size, mostly for the ions' polarisation beyond it. The motion and its forces are only those within the cell. By the forces that set off that motion, the phonons' mean energy is 85 meV, and so the Huang–Rhys factor is 16. That makes the band 0.79 eV wide at half its height in the cold, and 0.82 eV at 300 K. The two states' parabolas cross 0.84 eV up, which is the classical barrier to capture without light. Any error in HSE06's gap passes into these energies. Stiff modes rule the phonons' mean energy, and far softer ones the atoms' motion, so that Huang–Rhys factor can't be trusted. The electron is taken from its band's edge, though by this method it first traps itself in this crystal, by 0.71 eV, which would lower the zero-phonon line by as much. In our tests in GaN, this method's emission peaks were 0.15 to 0.9 eV too low.", "By this method a hole also traps itself in the perfect crystal, by 0.44 eV, so no more than the rest of its depth binds it to the defect.", "O₂ is taken as no richer than at 1000 K and 1 bar, and all else is at 0 K. With the Fermi level less than 2.14 eV below the conduction-band bottom its energy is below zero, so it would form until it had pushed the Fermi level back."]}, "run_times": {"this_property": ["Our DFT code, r²SCAN single point (37 atoms, 24 k-points): 6 s on 16 vCPUs (AMD EPYC).", "Our DFT code, HSE06 single point with band energies (37 atoms, 18 k-points, bands at 3 k-points): 3.5 min on 16 vCPUs (AMD EPYC).", "Our DFT code, r²SCAN single point with band energies (37 atoms, 48 k-points, bands at 4 k-points): 16 s on 16 vCPUs (AMD EPYC).", "Our DFT code, r²SCAN DFPT Γ-point phonons, permittivity and Born charges with their ground state (37 atoms, 24 k-points, further k-points of its own for the field's response): 2.1 min on 16 vCPUs (Intel Xeon).", "pydefect, finite-size charge corrections, 21 runs: 2 to 7 s each on 4 vCPUs (AMD EPYC), summing to 73 s.", "Its runs, timed or not, include those on the perfect crystal, and any on an element, but not those behind its hull of competing phases."]}}